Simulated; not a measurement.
{"formula": "Ba2CaCu2HgO6", "space_group": "P4/mmm", "property": "surface energy and band edges", "of": {"face": "(0 0 1)", "terminations": ["half a plane of Ba, with CuO2 at 1.93 Å beneath it as cut", "half a plane of Ba, with O at 0.97 Å beneath it as cut"]}, "method": {"name": "r²SCAN on a slab", "program": "dft"}, "notes": ["The cut leaves half of one plane on each side, and a face that ends in a whole plane can have very different values.", "The cut breaks 26.8 Ba–O (2.72 to 2.90 Å) bonds per nm², for the two new faces together.", "The slab's two sides differ, so its energy and stress are their means, and any pair of numbers is in the order of the terminations.", "The slab is bare and stoichiometric. A learned potential (PET-OMat) chose its cut.", "The values leave out spin–orbit coupling.", "The remaining notes are on the crystal's structure and ground state.", "r²SCAN can choose the wrong magnetic order, or give one to a crystal that really has none."], "caution": "Some of these results are doubtful; see the notes after them.", "structure": {"cell": {"a": 3.863, "c": 12.823}, "sites": [["Ba", "2g", 0, 0, 0.2706], ["Ca", "1a", 0, 0, 0], ["Cu", "2h", 0.5, 0.5, 0.1169], ["Hg", "1d", 0.5, 0.5, 0.5], ["O", "2h", 0.5, 0.5, 0.346], ["O", "4i", 0, 0.5, 0.1214]], "relaxed_in": "r²SCAN", "starting_structure": "a calculated one from the Materials Project", "slab": {"atoms": 48, "thickness_A": 25.6, "surface_cell": {"a": 5.46, "b": 5.46, "gamma": 90.0}}}, "values": {"mean_surface_energy_J_per_m2": null, "ionisation_energy_eV": null, "electron_affinity_eV": null}, "ground_state": {"method": "r²SCAN", "program": "dft", "energy_above_hull_meV_per_atom": 0, "magnetic_order": "antiferromagnetic"}, "notes_on_the_results": {"notes": ["Those differ slightly, which adds to the error of any difference between the runs, and can by itself fail a check.", "As cut, the slab seems to have an electric field inside, from a polar cut or from charge that passes between its sides, and it wasn't relaxed. Another termination of this face needn't have one. Such a field tilts a slab's levels, and makes its energy depend on its thickness. So its figures are unreliable, and none is given as a value.", "The remaining notes are on the crystal's structure and ground state.", "Without a U, the gap in r²SCAN of a compound with moments on an open d shell can be several times too narrow."], "on_the_method": {"known_error": "None applies, since it gives no value."}}, "run_times": {"this_property": ["The learned potential PET-OMat, first guess at the structure, which DFT may not use (24 atoms): 6 s on 4 vCPUs (AMD EPYC).", "The learned potential PET-OMat, screening and relaxations of candidate slabs, 5 runs: from 93 s (at most 96 atoms, 1 face) to 6.6 min (at most 193 atoms, 5 faces) on 16 vCPUs (AMD EPYC), summing to 18 min.", "r²SCAN relaxation in a fixed cell, 11 runs (spin-polarised, cell with vacuum): from 45 s (24 atoms, 25 k-points, 5 steps) to 28 min (144 atoms, 15 k-points, 15 steps) on 16 vCPUs (AMD EPYC), summing to 90 min.", "r²SCAN single point, 17 runs (spin-polarised): from 11 s (24 atoms, 108 k-points) to 16 min (144 atoms, 28 k-points, cell with vacuum) on 16 vCPUs (AMD EPYC), summing to 76 min.", "HSE06 single point with band energies (24 atoms, 16 k-points, bands at 4 k-points, spin-polarised): 71 s on 16 vCPUs (AMD EPYC).", "r²SCAN single point with band energies, 2 runs (24 atoms, bands at 1 k-point, spin-polarised): 21 s (16 k-points) and 35 s (64 k-points) on 4 vCPUs (AMD EPYC).", "r²SCAN single point with band energies (120 atoms, 16 k-points, bands at 15 k-points, spin-polarised, cell with vacuum): 6.1 min on 16 vCPUs (AMD EPYC).", "HSE06 single point, 2 runs (96 atoms, spin-polarised, cell with vacuum): 22 min (6 k-points) and 55 min (9 k-points) on 32 vCPUs (Intel Xeon).", "HSE06 single point, 2 runs (spin-polarised, cell with vacuum): 3.2 min (24 atoms, 16 k-points) and 26 min (72 atoms, 9 k-points) on 16 vCPUs (AMD EPYC).", "r²SCAN single point (48 atoms, 36 k-points, spin-polarised, cell with vacuum): 14 min on 16 vCPUs (AMD EPYC).", "r²SCAN single point (48 atoms, 100 k-points, spin-polarised, cell with vacuum): 54 min on 32 vCPUs (Intel Xeon).", "r²SCAN single point, with its SCF unconverged (48 atoms, 100 k-points, spin-polarised, cell with vacuum): 69 min on 16 vCPUs (AMD EPYC).", "Together these used 151 vCPU-hours.", "These runs were for 5 cuts of its faces together."]}}